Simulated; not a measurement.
{"formula": "Bi4HgS7", "space_group": "Cm", "property": "effective masses", "method": {"name": "r²SCAN+rVV10 without spin–orbit coupling or phonons, as the bare bands' conductivity masses, averaged over each edge's carriers at 300 K", "program": "The DFT code and BoltzTraP2 26.3.1"}, "notes": ["A carrier's mass is the harmonic mean over directions.", "The distance to the next band is the least at one k-point, among the states within 0.1 eV of the edge.", "Spin–orbit coupling on its heavy atoms can change the masses markedly.", "Coordinates of k are in the reciprocal axes of the conventional cell.", "The remaining notes are on the crystal's structure and ground state.", "The ground state's two gaps alone don't show whether spin–orbit coupling has inverted the bands.", "Without spin–orbit coupling, the gap in r²SCAN+rVV10 of a compound of Pb, Bi or Po can be far wider than the real one, as it is in PbTe and Bi₂Te₃.", "With spin–orbit coupling a gap in r²SCAN+rVV10 is usually too narrow, unless the bands are inverted, so it needn't be nearer the real one than the gap without."], "caution": "Some of these results are doubtful; see the notes after them.", "structure": {"cell": {"a": 13.581, "b": 4.012, "c": 11.691, "beta": 107.56}, "sites": [["Bi", "2a", 0, 0, 0], ["Bi", "2a", 0.1531, 0, 0.4322], ["Bi", "2a", 0.3137, 0, 0.1582], ["Bi", "2a", 0.6711, 0, 0.7432], ["Hg", "2a", 0.9065, 0, 0.5674], ["S", "2a", 0.0319, 0, 0.7636], ["S", "2a", 0.2751, 0, 0.6532], ["S", "2a", 0.3458, 0, 0.9463], ["S", "2a", 0.5506, 0, 0.5171], ["S", "2a", 0.6556, 0, 0.0513], ["S", "2a", 0.7796, 0, 0.3744], ["S", "2a", 0.9612, 0, 0.2143]], "relaxed_in": "r²SCAN+rVV10", "starting_structure": "a calculated one from the Alexandria database"}, "values": {"electron_mass_mₑ": 0.28, "electron_masses_by_direction_mₑ": {"along b": 0.16, "at 4° from a": 0.25, "at 4° from the normal to the ab plane": 3.2}, "electron_density_of_states_mass_mₑ": 0.46, "effective_density_of_conduction_states_at_300_K_per_cm3": 7.8e+18, "conduction_bottom_at": "zone-boundary point k = (1, 0, −0.5)", "distance_to_the_next_conduction_band_eV": 0.39, "hole_mass_mₑ": 0.58, "hole_masses_by_direction_mₑ": {"along b": 0.37, "at 2° from a": 0.43, "at 2° from the normal to the ab plane": 9.2}, "hole_density_of_states_mass_mₑ": 0.87, "effective_density_of_valence_states_at_300_K_per_cm3": 2.1e+19, "valence_top_at": "zone-boundary point k = (1, 0, 0)", "distance_to_the_next_valence_band_eV": 0.33}, "ground_state": {"method": "r²SCAN+rVV10", "program": "dft", "energy_above_hull_meV_per_atom": 24, "magnetic_order": "none"}, "notes_on_the_results": {"on_the_method": {"known_error": "Spin–orbit coupling takes much of this crystal's gap, so these masses can be far off, which our tests don't cover."}}, "run_times": {"this_property": ["r²SCAN+rVV10 single point with band energies, 6 runs (12 atoms, 36 k-points): from 6 s (bands at 56 k-points) to 73 s (bands at 320 k-points) on 16 vCPUs, summing to 3.1 min.", "BoltzTraP2, band interpolation and Boltzmann transport (12 atoms, 4 bands, 595 irreducible k-points): 24 s on 4 vCPUs (Intel Xeon).", "Together these used 52 vCPU-minutes."]}}